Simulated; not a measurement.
{"film": "borosilicate glass with four B to 15 Si", "gas": "H₂O", "method": "Plane-wave PAW DFT in VASP 6.6.1, at Γ, in fixed periodic cells with one neutral molecule or atom of the gas. The learned potential PET-MAD-S 1.6, with D3, proposed the sites and paths, and chose the optimiser's steps. Any structure here was then relaxed on r²SCAN+rVV10's own forces, with a cutoff of 400 eV and VASP's standard PAW datasets for most non-metals. Those settings also gave the vibrations, and leave multiple bonds such as N₂'s about 1% too long. Energies are single points at those structures, with more accurate datasets and a cutoff of 600 eV, in r²SCAN+rVV10, rev-vdW-DF2, PBE0-D3(BJ) and r²SCAN. The last lacks long-range dispersion, and any of them may prefer another site or path than the first's. Spin is assumed to be absent. Energies have no zero-point or thermal term, unless they say so.", "cells": "The film is modelled by 5 periodic cells, with no surface, which were chosen from 12 for a low energy and a wide gap. Each was built from chosen groups, with no dangling bond, by Wooten, Winer and Weaire's bond switching on our own rough springs, at a chosen 2.12 g/cm³, so its chemistry is assumed, and a deposited film has more defects. The learned potential PET-MAD-S 1.6 then relaxed each, with or without a brief anneal, and kept whichever of 40 or more local disturbances lowered it, and r²SCAN+rVV10 relaxed it to zero stress. This case tried 5 of them, with their atoms relaxed again in VASP.", "check_against_measurements": "This case has no verdict of its own. r²SCAN+rVV10's medians, with zero-point energy, were compared with measurements by marks that were set beforehand. For He, Ne, H₂, O₂, Ar and N₂ in plain, melt-quenched amorphous SiO₂ they're 0.07 eV from silica glass's heats of solution on average, and five bind too strongly. That passes the mark of 0.1 eV, but is 64% of their mean size, so it shows little more than that they're small. SiO₂ of ordinary density that was built by bond switching does the same.", "known_errors": "These are in r²SCAN+rVV10, with percentages of the values' mean size. A case's cells scatter by 0.12 eV (33%) on average, as a standard deviation, so a median of five is itself rough. In cells of 22 films, nearly all of light elements, eight k-points, relaxing at the final settings, or single points in a second code (our DFT code) each moved the value by at most 0.006 eV (under 2%) on average, as did eight copies of the cell with one molecule, in the learned potential. A harder search from another seed found a site more than 0.05 eV lower in 1 of 30 cells, by 0.38 eV (57% of that one).", "film_alone": {"atoms_in_a_cell": {"Si": 30, "B": 8, "O": 72}, "density_g_per_cm3": 2.19, "median_gap_at_Γ_eV": {"r²SCAN+rVV10": 6.21, "rev-vdW-DF2": 5.44, "PBE0-D3(BJ)": 8.28, "r²SCAN": 6.35}}, "definitions": "A cell's energy of solution is that of moving one molecule or atom from the vacuum to the lowest site found in that cell, and is negative where it binds. The gas has to stay whole, with no new covalent bond, though it may bind to a metal's ion, and H₂O, NH₃, HF and H₂ to any cation. The potential relaxed it from dozens of starts in each cell, and r²SCAN+rVV10 from the lowest few of those. A real film also has rare sites that cells so small lack, which could hold the first of a gas more tightly. The gas's vibrations are harmonic, with the film held. One whose force constant is negative or under 0.05 eV/Å² is listed as soft, and is raised to that wherever it's used. The film's strain energy is that of its atoms as they stand, with the gas taken away, minus the relaxed film's. Two of the film's atoms count as bonded up to 0.33 Å beyond their covalent radii's sum, but not a metal to a metal, Si or Ge, nor two cations that only share an edge. A bond is listed as broken or made only if their distance also changes by more than 0.5 Å.", "cells_with_a_value": 5, "free_gas_in_r²SCAN+rVV10": {"bonds_Å": [0.964, 0.965], "wavenumbers_per_cm": [1610, 3790, 3910]}, "median_energy_of_solution_eV": {"r²SCAN+rVV10": -0.59, "rev-vdW-DF2": -0.51, "PBE0-D3(BJ)": -0.5, "r²SCAN": -0.41}, "methods_with_dispersion_agree": {"on_the_sign": true, "spread_eV": 0.09, "as_a_percent_of_r²SCAN+rVV10's": 15}, "r²SCAN+rVV10's_median_with_the_gas's_zero-point_energy_eV": -0.45, "by_cell": {"cell 1": {"energy_above_the_free_gas_eV": {"r²SCAN+rVV10": -0.58, "rev-vdW-DF2": -0.48, "PBE0-D3(BJ)": -0.49, "r²SCAN": -0.39}, "r²SCAN+rVV10": {"zero-point_energy_above_the_free_gas's_eV": 0.15, "gas's_wavenumbers_per_cm": [220, 260, 370, 460, 770, 890, 1590, 3530, 3640], "gas's_bonds_Å": [0.978, 0.98], "nearest_contacts_Å": "O···B 1.71, H···O 1.91, H···O 2.29, O···O 2.37, H···B 2.39, O···O 2.43", "gas's_Bader_charge": 0.03, "from_its_centre_to_the_untouched_film's_nearest_atom_Å": 2.08, "film's_largest_move_Å": "B 0.33", "film's_strain_energy_eV": 0.93, "film's_bonds_changed": "none", "gas's_atoms_from_its_centre_Å": "O 0.00 0.04 -0.05; H -0.75 -0.30 0.48; H 0.83 -0.34 0.30", "film's_atoms_within_4_Å_of_that_centre": "B 0.13 1.74 -0.05; O 1.45 1.84 -0.58; O -0.04 2.05 1.32; O -0.91 2.19 -0.90; O -2.18 -1.57 0.55; B -1.78 -2.14 -0.66; O -2.15 -1.54 -1.80; O 2.70 -1.53 0.86; O -0.98 -3.25 -0.63; O 1.55 -3.37 -0.01; Si 2.00 2.53 -1.92; Si -0.46 2.97 2.55; B 2.72 -2.83 0.38; O -1.37 -2.24 2.96; Si 0.47 -3.77 -1.12; Si -2.63 -2.27 1.95"}}, "cell 2": {"energy_above_the_free_gas_eV": {"r²SCAN+rVV10": -0.55, "rev-vdW-DF2": -0.45, "PBE0-D3(BJ)": -0.46, "r²SCAN": -0.36}, "r²SCAN+rVV10": {"zero-point_energy_above_the_free_gas's_eV": 0.12, "gas's_wavenumbers_per_cm": [160, 210, 280, 320, 620, 720, 1570, 3670, 3760], "gas's_bonds_Å": [0.973, 0.973], "nearest_contacts_Å": "O···B 1.79, H···O 2.33, H···O 2.41, O···O 2.43, O···O 2.52, O···O 2.54", "gas's_Bader_charge": 0.04, "from_its_centre_to_the_untouched_film's_nearest_atom_Å": 2.14, "film's_largest_move_Å": "B 0.32", "film's_strain_energy_eV": 0.72, "film's_bonds_changed": "none", "gas's_atoms_from_its_centre_Å": "O -0.03 -0.02 0.06; H -0.49 0.45 -0.66; H 0.90 -0.15 -0.23", "film's_atoms_within_4_Å_of_that_centre": "B -0.87 -1.51 0.57; O -2.14 -0.95 0.82; O -0.79 -2.36 -0.55; O -0.15 -1.92 1.69; O 2.34 -1.07 1.35; O 0.51 1.84 -2.35; Si 1.26 -1.74 2.39; O -1.66 0.57 -2.91; Si 0.38 -3.13 -1.34; O 0.86 -2.23 -2.59; Si 3.31 0.23 1.52; O 3.57 0.86 0.04; Si -0.28 1.10 -3.56; O 1.66 -3.38 -0.38; O 2.55 1.23 2.56; O 1.14 -0.72 3.65"}}, "cell 3": {"energy_above_the_free_gas_eV": {"r²SCAN+rVV10": -0.59, "rev-vdW-DF2": -0.52, "PBE0-D3(BJ)": -0.52, "r²SCAN": -0.41}, "r²SCAN+rVV10": {"zero-point_energy_above_the_free_gas's_eV": 0.15, "gas's_wavenumbers_per_cm": [230, 270, 370, 450, 740, 880, 1630, 3510, 3610], "gas's_bonds_Å": [0.978, 0.981], "nearest_contacts_Å": "O···B 1.70, H···O 1.98, H···O 2.01, O···O 2.43, O···O 2.43, O···O 2.48", "gas's_Bader_charge": 0.02, "from_its_centre_to_the_untouched_film's_nearest_atom_Å": 2.06, "film's_largest_move_Å": "B 0.31", "film's_strain_energy_eV": 0.92, "film's_bonds_changed": "none", "gas's_atoms_from_its_centre_Å": "O -0.02 -0.02 0.06; H -0.52 0.37 -0.69; H 0.90 -0.13 -0.23", "film's_atoms_within_4_Å_of_that_centre": "B -0.19 0.87 1.50; O -1.57 1.09 1.57; O 0.44 0.01 2.44; O 0.56 2.07 1.27; O 2.11 -0.29 -1.83; O -1.59 0.61 -2.35; B 1.19 -0.96 -2.62; O -3.23 0.31 -0.31; Si -3.03 0.53 1.29; O 0.94 -2.26 -2.39; O 0.50 -0.31 -3.60; Si -3.16 0.42 -1.90; B 0.13 -0.34 3.71; Si 1.93 2.56 1.93; O -3.22 -0.92 1.99; Si -0.77 0.68 -3.77; O 3.22 1.84 1.24; Si 3.08 0.93 -2.35"}}, "cell 4": {"energy_above_the_free_gas_eV": {"r²SCAN+rVV10": -0.85, "rev-vdW-DF2": -0.78, "PBE0-D3(BJ)": -0.76, "r²SCAN": -0.64}, "r²SCAN+rVV10": {"zero-point_energy_above_the_free_gas's_eV": 0.16, "gas's_wavenumbers_per_cm": [280, 300, 450, 540, 870, 950, 1640, 3300, 3550], "gas's_bonds_Å": [0.98, 0.992], "nearest_contacts_Å": "O···B 1.63, H···O 1.75, H···O 1.91, O···O 2.35, O···O 2.45, O···O 2.45", "gas's_Bader_charge": 0.0, "from_its_centre_to_the_untouched_film's_nearest_atom_Å": 2.04, "film's_largest_move_Å": "B 0.37", "film's_strain_energy_eV": 1.1, "film's_bonds_changed": "none", "gas's_atoms_from_its_centre_Å": "O -0.01 0.02 0.06; H -0.63 0.15 -0.70; H 0.79 -0.40 -0.31", "film's_atoms_within_4_Å_of_that_centre": "B -0.77 -0.84 1.23; O -2.10 -0.37 1.06; O -0.58 -2.22 0.90; O -0.17 -0.47 2.46; O -1.65 0.14 -2.12; O 1.90 -0.74 -1.83; O -0.17 -2.10 -2.38; O 1.27 1.72 -2.64; Si 2.48 0.71 -2.28; Si -1.32 -1.17 -3.07; Si 1.45 -2.23 -2.35; Si 0.06 0.72 3.48; O 3.31 1.28 -1.05; O -2.54 2.47 -1.20; Si -2.98 1.14 -1.99; O -0.72 2.10 3.13; Si -0.12 -3.45 1.82; O 1.64 1.09 3.40; O -0.23 3.58 -1.60; Si -3.29 -0.45 2.13"}}, "cell 5": {"energy_above_the_free_gas_eV": {"r²SCAN+rVV10": -0.62, "rev-vdW-DF2": -0.51, "PBE0-D3(BJ)": -0.5, "r²SCAN": -0.42}, "r²SCAN+rVV10": {"zero-point_energy_above_the_free_gas's_eV": 0.09, "gas's_wavenumbers_per_cm": [120, 140, 170, 280, 400, 530, 1590, 3690, 3820], "gas's_bonds_Å": [0.968, 0.972], "nearest_contacts_Å": "H···O 2.02, H···O 2.41, O···B 2.43, H···O 2.44, H···O 2.77, O···O 2.80", "gas's_Bader_charge": 0.01, "from_its_centre_to_the_untouched_film's_nearest_atom_Å": 2.54, "film's_largest_move_Å": "O 0.10", "film's_strain_energy_eV": 0.1, "film's_bonds_changed": "none", "gas's_atoms_from_its_centre_Å": "O -0.03 -0.01 0.06; H 0.48 -0.64 -0.48; H -0.05 0.81 -0.45", "film's_atoms_within_4_Å_of_that_centre": "B -2.13 -0.91 0.89; O -1.44 -1.76 1.72; O 1.04 -2.40 -1.29; O -2.55 -1.42 -0.31; O -2.60 0.30 1.35; O -2.04 0.13 -2.38; O 0.60 1.89 -2.54; O 2.04 -2.26 1.14; O -1.02 2.99 -0.78; O 3.18 0.12 0.77; Si -2.46 -1.35 -1.90; Si 2.80 -1.00 1.87; O 1.89 -0.43 3.08; O 3.27 -0.50 -1.53; B 3.62 0.33 -0.50; O -1.33 -2.36 -2.49; Si 1.75 -3.26 -0.10; Si 0.23 -2.74 -2.66; Si -0.58 2.99 -2.33; B -1.55 3.63 0.33; O -2.46 2.94 1.08; Si -3.45 1.65 1.17"}}}, "run_times": ["r²SCAN+rVV10 relaxation and vibrations of the free gas, in VASP (3 atoms): 507 s on 16 vCPUs (Intel Xeon).", "single points in r²SCAN+rVV10, then rev-vdW-DF2, then r²SCAN, then PBE0-D3(BJ), in VASP, 16 runs (3 to 113 atoms): 158 to 1,543 s each on 16 vCPUs (AMD EPYC, Intel Xeon).", "r²SCAN+rVV10 relaxation of the film alone, in VASP, 11 runs (110 atoms): 258 to 868 s each on 16 vCPUs (AMD EPYC, Intel Xeon).", "the search for sites and paths with the learned potential PET-MAD-S 1.6, 5 runs (113 atoms): 4,667 to 10,549 s each on 16 vCPUs (AMD EPYC, Intel Xeon).", "r²SCAN+rVV10 relaxation of the gas at a site, in VASP, 18 runs (113 atoms): 172 to 713 s each on 16 vCPUs (AMD EPYC, Intel Xeon).", "r²SCAN+rVV10 search for the saddle at a top, in VASP, 58 runs (113 atoms): 290 to 3,013 s each on 16 vCPUs (AMD EPYC, Intel Xeon).", "r²SCAN+rVV10 relaxations from both sides of the highest top, in VASP, 5 runs (113 atoms): 1,174 to 3,364 s each on 16 vCPUs (AMD EPYC, Intel Xeon).", "single points in r²SCAN+rVV10, in VASP, 10 runs (110 atoms): 258 to 347 s each on 16 vCPUs (AMD EPYC, Intel Xeon).", "r²SCAN+rVV10 vibrations of the gas in the held film, in VASP, 10 runs (113 atoms): 747 to 1,453 s each on 16 vCPUs (AMD EPYC, Intel Xeon)."]}